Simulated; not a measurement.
{"formula": "Fe3Al13", "space_group": "R3c", "property": "surface energy and work function", "of": {"face": "(1 0 -1 1)", "terminations": ["2 Al, with Al at 0.11 Å beneath it as cut", "FeAl3, with Al at 0.21 Å beneath it as cut"]}, "method": {"name": "r²SCAN on a slab", "program": "dft", "known_error": "In our r²SCAN tests, work functions were 0.2 eV too low on average and up to 0.7 (37 faces of 16 crystals), and five elements' mean surface energies within 21% of measurement; compounds' are untested."}, "notes": ["The slab has no spin, so any moment that Fe would take up at the face is left out.", "The surface stress is rough: in our test on one face of a metal, it went from 0.8 to 1.9 N/m with the mesh and the thickness.", "The cut breaks 32.8 Al–Al (2.64 to 3.20 Å) and 15.7 Fe–Al (2.44 to 3.01 Å) bonds per nm², for the two new faces together.", "The slab's two sides differ, so its energy and stress are their means, and any pair of numbers is in the order of the terminations.", "The slab is bare and stoichiometric. A learned potential (PET-OMat) chose its cut and starting positions, from which r²SCAN relaxed it, with its middle held. A reconstruction may have been missed, and no other thickness was tried.", "The remaining notes are on the crystal's structure and ground state.", "r²SCAN puts the magnetic metals Cr, Fe and Co too low in energy beside many of their compounds, so one that has been made can seem unstable, most of all where that element is among its competing phases."], "structure": {"cell": {"a": 14.385, "c": 7.644}, "sites": [["Fe", "18b", 0.001, 0.1736, 0], ["Al", "6a", 0, 0, 0.4895], ["Al", "18b", 0.0012, 0.3611, 0.497], ["Al", "18b", 0.0317, 0.1818, 0.3317], ["Al", "18b", 0.1668, 0.3348, 0.0833], ["Al", "18b", 0.1743, 0.0292, 0.6693]], "relaxed_in": "r²SCAN", "starting_structure": "a calculated one from the Open Quantum Materials Database", "slab": {"atoms": 64, "thickness_A": 13.0, "surface_cell": {"a": 8.69, "b": 8.69, "gamma": 111.8}}}, "values": {"mean_surface_energy_J_per_m2": 1.39, "work_function_eV": [4.36, 4.39], "mean_tensile_surface_stress_averaged_over_directions_N_per_m": 2.3, "outer_atoms_move_out_from_slab_middle_A": [{"Al": {"least": -0.09, "greatest": 0.13}}, {"Fe": -0.31, "Al": {"least": -0.05, "greatest": 0.13}}]}, "ground_state": {"method": "r²SCAN", "program": "dft", "energy_above_hull_meV_per_atom": 15, "magnetic_order": "none"}, "notes_on_the_results": {"notes": ["Another cut of this face gives 1.39 J/m², as the mean of its two sides."]}, "run_times": {"this_property": ["The learned potential PET-OMat, first guess at the structure, which DFT may not use (32 atoms): 13 s on 4 vCPUs (AMD EPYC).", "The learned potential PET-OMat, screening and relaxations of candidate slabs, 4 runs: from 62 s (at most 112 atoms, 1 face) to 4.9 min (at most 200 atoms, 7 faces) on 16 vCPUs, summing to 10 min.", "r²SCAN relaxation in a fixed cell, 6 runs (cell with vacuum): from 72 s (64 atoms, 25 k-points, 8 steps) to 2.9 min (64 atoms, 25 k-points, 5 steps) on 16 vCPUs, summing to 11 min.", "r²SCAN relaxation in a fixed cell (64 atoms, 25 k-points, cell with vacuum, 5 steps): 7 s on one H100 GPU.", "r²SCAN single point, 2 runs: 6 s (64 atoms, 49 k-points, cell with vacuum) and 7 s (32 atoms, 560 k-points) on one H100 GPU.", "r²SCAN single point, 7 runs: from 64 s (32 atoms, 490 k-points) to 4.7 min (64 atoms, 56 k-points, cell with vacuum) on 16 vCPUs, summing to 16 min.", "r²SCAN single point (32 atoms, 504 k-points): 4.3 min on 4 vCPUs (Intel Xeon 6975P-C).", "Together these used 10 vCPU-hours and 20 s of an H100.", "These runs were for 7 cuts of its faces together."]}}